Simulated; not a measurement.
{"formula": "BaPd2Sn", "space_group": "Pmmn", "property": "optical response and colour of a metal", "method": {"name": "r²SCAN", "program": "dft", "known_error": "In our tests on 21 metals, its reflectance near 633 nm missed the measured one by 4 percentage points in the median, but by 19 to 28 in copper, TiN and AuAl₂, and in an earlier test by 38 in VN."}, "notes": ["The spectrum is that of independent particles, without local fields or spin–orbit coupling. The free electrons' damping isn't calculated, but taken as 0.1 eV. The transitions between bands are smeared by 0.1 eV, and their lifetimes, which would smooth peaks and dips, are left out.", "A reflectance is a flat surface's at normal incidence, and the colour is that of its mirror reflection in daylight. They and ε are means over polarisations. The film is free-standing and has that mean ε, and the sunlight is AM1.5G. The sphere is far smaller than the wavelength, and a value for a range is a mean over photon energy.", "The lowest plasmon is taken as the first energy at which ε₁ rises through zero with an ε₂ under 2, or under 5 if that zero is sharp. The strongest peak of energy loss can lie far higher. Over 8 eV ε₁ often grazes zero, so the plasmon can be many eV wide, and another zero could have counted. Its energy hasn't been tested against measurement."], "structure": {"origin_choice": 2, "cell": {"a": 4.673, "b": 7.26, "c": 6.122}, "sites": [["Ba", "2a", 0.25, 0.25, 0.1408], ["Pd", "4e", 0.25, 0.057, 0.616], ["Sn", "2b", 0.25, 0.75, 0.3644]], "relaxed_in": "r²SCAN", "starting_structure": "a calculated one from the Alexandria database"}, "values": {"unscreened_plasma_energy_of_free_electrons_eV": 4.1, "least_unscreened_plasma_energy_over_polarisations_eV": 0.84, "polarisation_of_plasmon_and_onset": "along a", "lowest_plasmon_eV": 9.43, "interband_onset_eV": null, "reflectance_percent": {"450 nm": 37, "550 nm": 54, "633 nm": 60, "650 nm": 60}, "permittivity_at_633_nm": {"ε1": -3.7, "ε2": 14}, "interband_ε2": {"0.5 eV": 30, "0.75 eV": 24, "1 eV": 19, "1.25 eV": 14, "1.5 eV": 13, "2 eV": 12, "3 eV": 6.6, "5 eV": 5.2}, "plasmonic_quality_−ε1/ε2_at_633_nm": 0.27, "colour_CIELAB": {"L*": 78, "a*": 1, "b*": 17, "C*": 17}, "sunlight_absorbed_by_an_opaque_piece_percent": 44, "daylight_through_a_10_nm_film_percent": 42, "width_of_hyperbolic_range_eV": 1.37, "absorption_of_a_small_sphere_in_water_um2_per_um3": {"400 to 700 nm": 31, "700 to 1350 nm": 4.9}, "mean_interband_ε2_from_800_to_2500_nm": 19}, "ground_state": {"method": "r²SCAN", "program": "dft", "energy_above_hull_meV_per_atom": 0, "magnetic_order": "none"}, "notes_on_the_results": {"notes": ["The free electrons' plasma energy is 4.10 eV (5.3 along a, 4.6 along b and 0.8 along c). The plasmon is given for light polarised along a, where the crystal conducts best. That polarisation's ε₁ first rises through zero at 3.19 eV, but with an ε₂ of 5.1 that is too damped to count as a plasmon. The lowest zero that is sharp, or has little loss, is the plasmon at 9.43 eV.", "For light polarised along a, the ε₂ of the transitions between bands is already over 1 at 0.3 eV, the lowest energy that is looked at, so no onset is given. A clear window, in which it stays under 1 just above the plasmon, is looked for only where the plasmon lies under 5 eV.", "At 633 nm, by axis, ε is −7.5 + 6.5i along a, −7.8 + 13i along b and 4.3 + 21i along c. Depending on the polarisation, it reflects 67% along a, 62% along b and 52% along c, a contrast of 15 points.", "The absorption of a small sphere of it in water has no strong, clear peak between 0.5 and 5 eV, but rises to 86 μm² per μm³ by 5 eV. The sphere's plasmon needs ε₁ near −3.5 and a small ε₂.", "From 0.3 eV, the lowest energy that is looked at, to 1.67 eV the crystal is hyperbolic: ε₁ is negative for one polarisation and positive for another, and in both larger in size than ε₂. The loss matters least at 0.41 eV, where ε is −124 + 91i along a, −115 + 61i along b and 13 + 6.7i along c. Its upper end is set by the positive ε₁, and just beyond it ε is 19 + 20i along c."]}, "run_times": {"this_property": ["r²SCAN single point with independent-particle optics (8 atoms, 280 k-points, 140-point k-mesh for the optics, 150 bands, k·p interpolation between the k-points): 2.5 min on 4 vCPUs (AMD EPYC)."]}}